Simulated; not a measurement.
{"formula": "Sr3In2P4", "space_group": "Pnnm", "property": "point defect", "of": {"defect": "In vacancy"}, "method": {"name": "HSE06 supercell at one k-point, with the atoms held where r²SCAN+rVV10 left them after a search in PBEsol, and corrected for its size", "program": "VASP 6.6.1, with our DFT code for the band gap and the permittivities, and pydefect 0.10.1 for the correction"}, "notes": ["Charges from +3 to −3 were calculated, in a supercell of 72 atoms whose images lie 11.0 Å apart. There, at one mean-value k-point, away from Γ, VASP relaxed 44 defect structures with PBEsol, and then, with r²SCAN+rVV10, the best at each charge that the defect held. A relaxation stops, often at its first step in the second functional, once it is predicted to gain under 4 meV more in the first or 8 meV in the second, and that gain is counted. One that runs out of steps may have up to 50 meV left. The size correction (after Kumagai and Oba) uses a static permittivity of 14.8 to 17.5 by axis.", "VASP then ran HSE06 on six of the defect's structures and on the perfect cell, with the atoms held. Those are the states that were stable in r²SCAN or might become so, and the hybrid hasn't tested any other charge. The valence-band top is the perfect cell's highest level, moved by r²SCAN's step from its k-point to the true top, and the gap of 1.3 eV is HSE06's by our DFT code."], "caution": "Some of these results are doubtful; see the notes after them.", "values": {"host_band_gap_eV": 1.33, "stable_charges": null, "transition_levels": [{"charges": "+2/+1", "above_valence_band_eV": 0.12, "below_conduction_band_eV": 1.21}, {"charges": "+1/-3", "above_valence_band_eV": null, "below_conduction_band_eV": null}]}, "structure": {"cell": {"a": 6.849, "b": 16.289, "c": 4.297}, "sites": [["Sr", "2a", 0, 0, 0], ["Sr", "4g", 0.2883, 0.1985, 0], ["In", "4g", 0.1341, 0.4146, 0], ["P", "4g", 0.2388, 0.5676, 0], ["P", "4g", 0.2453, 0.8339, 0]], "relaxed_in": "r²SCAN+rVV10", "starting_structure": "a calculated one from the Materials Project"}, "ground_state": {"method": "r²SCAN+rVV10", "program": "our DFT code", "energy_above_hull_meV_per_atom": 0, "magnetic_order": "none"}, "notes_on_the_results": {"notes": ["As the Fermi level rises through the gap, the defect's charge seems to go from +2 to +1, then −3. (+2/+1) lies 0.12 eV above the valence-band top and 1.21 eV below the conduction-band bottom. (+1/−3) isn't settled: at a charge of 0, the search for a trapped electron found only one that has at most a quarter of its orbital on any one atom, and whose depth this method can't give. Such a carrier can still be a small polaron that one atom shares with its neighbours. By r²SCAN or r²SCAN+rVV10, with the self-interaction taken out, most that we examined had over two thirds of their orbital on seven atoms. Whatever that state's energy, the charges +1 and −1 cross 0.90 eV above the valence-band top and 0.43 eV below the conduction-band bottom, so the donor level is at least that deep. The charge of −3 may not be stable at all, since the state at a charge of 0 may lie lower.", "Counting from the valence-band top, the study from r²SCAN+rVV10's energies, in the same gap, has (+2/+1) at 0.12 eV; (+1/−3) unsettled at 0.89 eV.", "At a charge of −3, its 4 nearest P (at first 2.57 to 2.65 Å away) move about 0.25 Å outwards. At a charge of +1, one P atom nearby moves 2.7 Å, into the empty site, and then has 3 P at 2.21 to 2.35 Å. At a charge of +2, with one unpaired electron and 41% of the atoms' spin on one In, one P atom nearby moves 2.6 Å, into the empty site, and then has 3 P at 2.22 to 2.33 Å.", "At a charge of −1 or above, the vacancy's holes can bond the anions around it in many ways. So further starting structures brought those anions together, or moved one towards the empty site. The most promising new structures, if any, were also relaxed in r²SCAN+rVV10, and count where it finds them clearly lower. A still lower one isn't ruled out. That near the valence-band top, and at so high a charge, (+2/+1) may not lie in the gap at all, given the error of the correction for the cell's size.", "At a charge of +1 and +2 it has in effect become P on In's site beside a vacancy of P. No barrier to that change was calculated, so a plain vacancy may persist, with other levels. Only the nearest neighbours are listed, so longer bonds may be left out.", "The remaining notes are on the crystal's structure and ground state.", "Learned potentials relaxed some other structures of this formula and put them higher, and DFT didn't calculate them, so one may still be lower.", "At its size, the gap in r²SCAN+rVV10 is typically 20 to 40% too narrow, by our tests, and can be under half the real one."], "on_the_method": {"known_error": "This sort of defect wasn't checked systematically, but donors' levels deeper than 0.1 eV were 0.3 eV from measured ones on average, and anion vacancies' 0.5 eV."}}, "run_times": {"this_property": ["Our DFT code, r²SCAN single point, 2 runs (18 atoms): 14 s (24 k-points) and 25 s (84 k-points) on 4 vCPUs (AMD EPYC).", "Our DFT code, r²SCAN single point with band energies (18 atoms, 24 k-points, bands at 44 k-points): 10 s on 16 vCPUs (AMD EPYC).", "Our DFT code, r²SCAN single point with band energies (18 atoms, 24 k-points, bands at 4 k-points): 10 s on 4 vCPUs (AMD EPYC).", "Our DFT code, HSE06 single point (18 atoms, 30 k-points): 86 s on 32 vCPUs (AMD EPYC).", "Our DFT code, r²SCAN single point with band energies (18 atoms, 64 k-points, bands at 4 k-points): 21 s on 4 vCPUs (AMD EPYC).", "Our DFT code, r²SCAN DFPT Γ-point phonons, permittivity and Born charges with their ground state (18 atoms, 48 k-points, 234-point k-mesh for the density and further k-points of its own for the field's response): 3.0 min on 16 vCPUs (AMD EPYC).", "pydefect, finite-size charge corrections, 62 runs: 2 to 3 s each on 4 vCPUs, summing to 2.2 min.", "Its runs, timed or not, include those on the perfect crystal, and the semilocal search for the defect's structures."]}}